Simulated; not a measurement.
{"formula": "SrCl2", "space_group": "Fm-3m", "property": "the elastic constants, and the bulk, shear and Young's moduli", "method": {"name": "small strains, starting from the crystal as relaxed in MS2", "program": "VASP 6.6.1", "run_in": "MS2", "as_run": ["VASP strained the relaxed crystal, in MS2."], "in_general": "The cell is strained slightly along each independent direction, its atoms are relaxed, and the elastic constants are read from the stresses, in the ground state's own method and magnetic order. The moduli are Hill's means for a dense polycrystal at 0 K. They say how a perfect crystal gives at first, and nothing of when it yields or breaks. Our DFT code, VASP or ABINIT gives the forces and stresses, and our own scripts fit the constants to them. Outside our DFT code they also relax the atoms, and they correct VASP's stress for its cutoff."}, "notes": ["VASP strained the relaxed crystal, in MS2."], "structure": {"cell": {"a": 6.979}, "sites": [["Sr", "4a", 0, 0, 0], ["Cl", "8c", 0.25, 0.25, 0.25]], "relaxed_in": "MS2", "starting_structure": "a measured one from the Crystallography Open Database"}, "values": {"bulk_modulus_in_GPa": 38, "shear_modulus_in_GPa": 15, "Young's_modulus_in_GPa": 40}, "notes_on_the_results": {"notes": ["Elastic constants in GPa (atoms relaxed under strains of about 1%): C₁₁ = 75.0, C₁₂ = 20.0, C₄₄ = 10.0.", "A polycrystal, by Hill's mean: bulk modulus 38.3 GPa, shear modulus 15.2 GPa, Young's modulus 40.2 GPa, Poisson's ratio 0.33."]}, "run_times": {"this_calculation": ["The learned potential PET-OMat, finite-difference Hessian to precondition DFT's relaxation, 2 runs (3 atoms): 9 to 11 s each on 4 vCPUs (Intel Xeon).", "VASP, MS2 relaxation in a fixed cell for the elastic constants, 2 runs (3 atoms, 6×6×6 k-mesh, 2 steps): 76 to 83 s each on 4 vCPUs (Intel Xeon).", "Together these used 12 vCPU-minutes."]}}